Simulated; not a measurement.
{"formula": "ScMgGe", "space_group": "Pnma", "property": "relaxed structure and formation energy", "method": {"name": "r²SCAN", "program": "dft", "known_error": "On alloys and other crystals with few anions or none in our tests, it missed measured formation enthalpies by 0.05 eV per atom and volumes by 1.5% on average. Its competing phases and elements may have used any of our builds. Put on one zero, their energies agreed within 0.13 meV per atom in nine of ten, but about one magnetic run in fifty ended in another state."}, "notes": ["A learned potential took the relaxation's first steps, and DFT finished it. No distortion of lower symmetry was looked for, except any that an order of spins or orbitals brings, so the crystal may be unstable against one.", "The hull is built from a list of measured and predicted phases of these elements, in the same method. Most of those were relaxed by a learned potential and then loosely by DFT, which in a few left the potential's cell as it was.", "In our tests the cohesive energies of 22 transition metals missed by 0.4 eV per atom on average, and a compound carries its elements' errors in proportion.", "The states at the Fermi level are averaged over about 0.1 eV.", "The formation energy is relative to hcp Sc (ferromagnetic in r²SCAN, unlike the real metal; the moments lower that metal by about 40 meV per Sc atom), hcp Mg and diamond Ge.", "Our list of phases has no other structure of this formula, so none was compared."], "caution": "Some of these results are doubtful; see the notes after them.", "structure": {"cell": {"a": 6.858, "b": 4.082, "c": 8.367}, "sites": [["Sc", "4c", 0.0347, 0.25, 0.1707], ["Mg", "4c", 0.1435, 0.25, 0.5599], ["Ge", "4c", 0.251, 0.25, 0.8701]], "relaxed_in": "r²SCAN", "before_relaxation": {"source": "a calculated one from the Alexandria database", "space_group": "Pnma", "cell": {"a": 6.861, "b": 4.105, "c": 8.409}, "sites": [["Sc", "4c", 0.0365, 0.25, 0.1704], ["Mg", "4c", 0.1439, 0.25, 0.559], ["Ge", "4c", 0.249, 0.25, 0.8687]]}}, "values": {"formation_energy_eV_per_atom": -0.608, "energy_above_hull_meV_per_atom": 33, "cohesive_energy_eV_per_atom": 3.81, "band_gap_eV": 0.0, "states_at_fermi_level_per_eV_per_atom": 0.53, "unenhanced_sommerfeld_coefficient_mJ_per_K2_per_mol_of_atoms": 1.24, "density_g_per_cm3": 4.02, "volume_Å3_per_atom": 19.52, "magnetic_order": "ferromagnetic", "kind_of_order_is_decided_in_this_method": true, "net_moment_μB_per_formula_unit": 0.44, "dimensions_of_bonding": 3, "is_polar": false, "nearest_neighbours_Å": {"Mg–Ge": 2.69, "Sc–Ge": 2.85}, "neighbours": {"Sc": "5 Ge (2 at 2.85, 1 at 2.92 and 2 at 3.02 Å), 6 Mg at 3.15 to 3.34 Å and 4 Sc (2 at 3.54 and 2 at 3.68 Å)", "Mg": "4 Ge (2 at 2.69, 1 at 2.70 and 1 at 2.75 Å), 2 Mg at 3.01 Å and 6 Sc at 3.15 to 3.34 Å", "Ge": "4 Mg (2 at 2.69, 1 at 2.70 and 1 at 2.75 Å) and 5 Sc (2 at 2.85, 1 at 2.92 and 2 at 3.02 Å)"}, "shortest_distances_of_other_pairs_Å": {"Ge–Ge": 3.97}, "lowest_mixture_of_other_formulas": [{"formula": "Sc2MgGe2", "space_group": "P4/mbm", "share_of_atoms": 0.833, "formation_energy_eV_per_atom": -0.77, "structure_is_by_analogy": true}, {"formula": "Mg", "share_of_atoms": 0.167}], "energy_above_that_mixture_meV_per_atom": 33}, "notes_on_the_results": {"notes": ["DFT often gives a metal weak moments that the real one lacks, so this one's may not be real."]}, "run_times": {"relaxation_and_ground_state": ["The learned potential PET-MAD, first guess at the structure, which DFT may not use (12 atoms): 14 s on 4 vCPUs (AMD EPYC).", "r²SCAN single point, 6 runs (12 atoms): from 12 s (144 k-points, light settings) to 97 s (144 k-points, spin-polarised, light settings) on 4 vCPUs (AMD EPYC), summing to 4.0 min.", "r²SCAN single point, 8 runs (spin-polarised): from 19 s (12 atoms, 144 k-points, light settings) to 73 s (12 atoms, 360 k-points) on 16 vCPUs, summing to 4.6 min.", "r²SCAN relaxation (12 atoms, 168 k-points, spin-polarised, 5 steps): 23 s on 16 vCPUs (AMD EPYC).", "r²SCAN single point with band energies (12 atoms, 360 k-points, bands at 198 k-points, spin-polarised): 38 s on 16 vCPUs (AMD EPYC).", "Together these used 1.8 vCPU-hours."]}}